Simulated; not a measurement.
{"formula": "FeSiF6", "space_group": "P-1", "property": "band gap and magnetic moments under pressure", "method": {"name": "r²SCAN+U (U = 2.5 eV on Fe), from cells of slightly less and more volume with the shape and atoms relaxed, at 0 K", "program": "dft", "known_error": "In our tests of r²SCAN on nine mostly stiff crystals without moments, the gap's dE/d ln V was on average 1.0 eV from the measured one and its dE/dP 7 meV per GPa, though a soft crystal's error per GPa can be many times that, and those tests say nothing of a magnet's slopes."}, "notes": ["The remaining notes are on the crystal's structure and ground state.", "In our tests on five chlorides and bromides, the gap in r²SCAN with a U was up to 1.5 eV too narrow. We have tested no fluoride, whose gap may be several eV too narrow.", "r²SCAN+U can choose the wrong magnetic order, or give one to a crystal that really has none."], "caution": "Some of these results are doubtful; see the notes after them.", "values": {"gap_slope_with_pressure_meV_per_GPa": null, "gap_slope_with_log_volume_eV": null, "least_direct_gap_slope_with_log_volume_eV": null, "log_moment_slope_with_log_volume": 0.0, "hydrostatic_bulk_modulus_GPa": 29.7}, "structure": {"cell": {"a": 4.847, "b": 4.92, "c": 5.199, "alpha": 62.79, "beta": 62.45, "gamma": 60.87}, "sites": [["Fe", "1a", 0, 0, 0], ["Si", "1h", 0.5, 0.5, 0.5], ["F", "2i", 0.1581, 0.3967, 0.7273], ["F", "2i", 0.275, 0.8338, 0.2796], ["F", "2i", 0.4031, 0.7213, 0.7189]], "relaxed_in": "r²SCAN+U (U = 2.5 eV on Fe)", "starting_structure": "a calculated one from the Alexandria database"}, "ground_state": {"method": "r²SCAN+U", "program": "dft", "energy_above_hull_meV_per_atom": 0, "band_gap_eV": 3.52, "magnetic_order": "antiferromagnetic", "kind_of_order_is_decided_in_this_method": false}, "notes_on_the_results": {"notes": ["With 2% less and more volume (steps of 0.02 in ln V), and the shape and atoms relaxed, in the same magnetic order, the pressure changes by +0.65 and −0.54 GPa, which is a bulk modulus of 29.7 GPa. Each 1% of volume changes a by 0.51%, b by 0.57% and c by 0.15%, and the angles too.", "The r²SCAN+U gap changes by −25 meV when squeezed and by +35 meV when stretched. Those make no single slope. The squeezed side alone gives a dE/d ln V of 1.25 eV and the stretched side 1.74, and neither counts as a result.", "The least direct gap changes by −17 meV when squeezed and by +27 meV when stretched. Those make no single slope. The squeezed side alone gives a dE/d ln V of 0.85 eV and the stretched side 1.35, and neither counts as a result.", "The integral of the spin density's size, which is 0.50 μB per atom, changes by 0.00% when squeezed and by 0.00% when stretched, so d ln m/d ln V is 0.00.", "The remaining notes are on the crystal's structure and ground state.", "The magnetic order is undecided, since the lowest states are too close to rank with confidence."]}, "run_times": {"this_property": ["r²SCAN+U relaxation in a fixed cell, 11 runs (16 atoms, 224 k-points, spin-polarised): from 25 s (1 step) to 1.9 min (6 steps) on 16 vCPUs (AMD EPYC), summing to 13 min.", "r²SCAN+U single point with band energies, 3 runs (16 atoms, 224 k-points, bands at 89 k-points, spin-polarised): 19 to 46 s each on 16 vCPUs (AMD EPYC), summing to 84 s.", "Together these used 3.8 vCPU-hours."]}}